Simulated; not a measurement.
{"formula": "Co20Al3B6", "space_group": "Fm-3m", "property": "Raman spectrum", "method": {"name": "harmonic modes at Γ, from force constants by displacements in r²SCAN", "program": "The DFT code, with our own scripts for the modes and their symmetries", "known_error": "In our tests on 8 metals, half of 23 measured Raman lines were met within 2.1%, but three were 13 to 15% off."}, "notes": ["Only a few kinds of bond are examined in naming a mode's motion, so it may also stretch others.", "The lines' areas aren't calculated.", "Scattering by magnons is left out.", "The k-points can move a metal's low modes far: in our tests a denser mesh raised one by half in one metal, and made a large imaginary one real in another.", "The remaining notes are on the crystal's structure and ground state.", "r²SCAN puts the magnetic metals Cr, Fe and Co too low in energy beside many of their compounds, so one that has been made can seem unstable, most of all where that element is among its competing phases.", "r²SCAN can give a metal moments that are too large, or that the real one lacks, and can choose the wrong order."], "caution": "Some of these results are doubtful; see the notes after them.", "values": {"lines_allowed_by_symmetry": 13, "strongest_line_cm-1": null, "strongest_line_percent_of_area": null, "strongest_line_efficiency_1e-9_per_cm_per_sr": null, "total_efficiency_1e-9_per_cm_per_sr": null, "lines": [{"frequency_cm-1": 131, "symmetry": "T2g", "kinetic_energy_and_motion": "Co 75%, Al 25%"}, {"frequency_cm-1": 192, "symmetry": "T2g", "kinetic_energy_and_motion": "Co 98%"}, {"frequency_cm-1": 195, "symmetry": "Eg", "kinetic_energy_and_motion": "Co 90%"}, {"frequency_cm-1": 250, "symmetry": "A1g", "kinetic_energy_and_motion": "Co 94%"}, {"frequency_cm-1": 261, "symmetry": "T2g", "kinetic_energy_and_motion": "Co 93%"}, {"frequency_cm-1": 295, "symmetry": "Eg", "kinetic_energy_and_motion": "Co 98%"}, {"frequency_cm-1": 298, "symmetry": "T2g", "kinetic_energy_and_motion": "Co 99%"}, {"frequency_cm-1": 304, "symmetry": "A1g", "kinetic_energy_and_motion": "Co 99%"}, {"frequency_cm-1": 317, "symmetry": "Eg", "kinetic_energy_and_motion": "Co 99%"}, {"frequency_cm-1": 320, "symmetry": "T2g", "kinetic_energy_and_motion": "Al 69%, Co 30%"}, {"frequency_cm-1": 483, "symmetry": "A1g", "kinetic_energy_and_motion": "B 93%; stretches Co–B"}, {"frequency_cm-1": 496, "symmetry": "Eg", "kinetic_energy_and_motion": "B 87%; stretches Co–B"}, {"frequency_cm-1": 548, "symmetry": "T2g", "kinetic_energy_and_motion": "B 96%; stretches Co–B"}], "optical_modes_by_where_symmetry_allows_them": {"Raman": "3A1g + 4Eg + 6T2g", "infrared": "8T1u", "neither Raman nor infrared": "A2g + 2A2u + 2Eu + 4T1g + 4T2u"}}, "structure": {"cell": {"a": 10.398}, "sites": [["Co", "32f", 0.3824, 0.3824, 0.3824], ["Co", "48h", 0, 0.1719, 0.1719], ["Al", "4a", 0, 0, 0], ["Al", "8c", 0.25, 0.25, 0.25], ["B", "24e", 0.2757, 0, 0]], "relaxed_in": "r²SCAN", "starting_structure": "a calculated one from the Materials Project"}, "ground_state": {"method": "r²SCAN", "program": "dft", "energy_above_hull_meV_per_atom": 34, "magnetic_order": "ferromagnetic"}, "notes_on_the_results": {"notes": ["In r²SCAN the crystal has no gap, so any laser would be in resonance.", "A separate calculation of its harmonic spectrum, by frozen waves, found no imaginary mode at its own wavevectors."]}, "run_times": {"this_property": ["r²SCAN finite-difference Γ-point phonons with their ground state (29 atoms, 7×7×7 k-mesh, spin-polarised): 26 min on 16 vCPUs (AMD EPYC)."]}}